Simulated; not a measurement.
{"formula": "SrMn2S4", "space_group": "Fdd2", "property": "altermagnetism and spin splitting", "method": {"name": "r²SCAN", "program": "dft", "known_error": "Its classing of a given order agreed with a second analysis for all 137 antiferromagnets in our tests, and r²SCAN overstated the largest splitting by 40% in the one metal that we set against photoemission (Yang et al., arXiv:2405.12575)."}, "notes": ["The remaining notes are on the crystal's structure and ground state.", "r²SCAN can choose the wrong magnetic order, or give one to a crystal that really has none."], "caution": "The crystal's structure or ground state is in some doubt; see the notes after the results.", "structure": {"cell": {"a": 11.177, "b": 14.021, "c": 7.877}, "sites": [["Sr", "8a", 0, 0, 0], ["Mn", "16b", 0.0977, 0.0984, 0.5883], ["S", "16b", 0.0503, 0.1249, 0.305], ["S", "16b", 0.111, 0.4172, 0.1168]], "relaxed_in": "r²SCAN", "starting_structure": "a calculated one from the Alexandria database"}, "values": {"is_altermagnet": true, "largest_spin_moment_within_a_sphere_μB": 3.57, "wave_type": "d", "mean_splitting_in_the_top_1_eV_of_filled_states_eV": 0.037, "mean_splitting_in_the_bottom_1_eV_of_empty_states_eV": 0.027, "largest_splitting_in_those_filled_states_eV": 0.22, "is_clearly_below_other_sorts_of_order": true, "best_other_order_less_best_altermagnet_meV_per_magnetic_atom": 6.6}, "ground_state": {"method": "r²SCAN", "program": "dft", "energy_above_hull_meV_per_atom": 40, "magnetic_order": "antiferromagnetic"}, "notes_on_the_results": {"notes": ["In the calculated order, spins are opposed in all of the Mn–Mn pairs at 3.50 Å and in all at 3.52 Å. The real crystal's pattern can be another.", "It is an altermagnet, of d-wave type. No translation or inversion takes one spin's atoms to the other's, but a twofold rotation does. So the two spins' bands are split, with a sign that changes across two surfaces through Γ. Of the orders that were searched, the best that isn't an altermagnet lies 10 meV per Mn higher. That compares the best order of each sort on the structure and k-points of the search's rougher runs, and so leaves out what each gains by relaxing. An order that alternates from cell to cell is no altermagnet. For each of the 4 distinct ways to double the cell, the one that is most like this order was also run, with no atom moved from this order's own relaxed structure. The lowest of those, which alternates across the (010) planes, lies 6.6 meV per Mn higher. The energy that is given for the best other order counts the lowest of the doubled cells too.", "The splittings leave out spin–orbit coupling, and are between each band and the same band of the other spin at its k-point. A mean splitting is over a mesh of 251 k-points that is skewed to keep off the planes where symmetry allows no splitting. The largest splitting found in the top 1 eV of the filled states is 0.22 eV, between −0.62 and −0.40 eV from the valence top, at a point near k = (0, 0.5, 0.17). Bands are paired in order of energy, which understates a splitting where they cross. Here k is in the reciprocal axes of the conventional cell.", "The remaining notes are on the crystal's structure and ground state.", "Without a U, the gap in r²SCAN of a compound with moments on an open d shell can be several times too narrow."]}, "run_times": {"this_property": ["r²SCAN single point with band energies (14 atoms, 144 k-points, bands at 125 k-points, spin-polarised): 42 s on 16 vCPUs (AMD EPYC).", "r²SCAN single point, 5 runs (spin-polarised): from 15 s (14 atoms, 96 k-points) to 37 s (28 atoms, 48 k-points) on 16 vCPUs (AMD EPYC), summing to 2.0 min.", "Together these used 44 vCPU-minutes."]}}